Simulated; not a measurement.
{"formula": "Bi2NiPdO6", "space_group": "P2_1/c", "property": "band gap", "method": {"name": "HSE06, without phonons or spin–orbit coupling, but for the values that name the coupling", "program": "dft", "known_error": "In our tests on 44 magnetic insulators of 3d metals, HSE06 missed the measured gap, mostly an edge of absorption, by 0.7 eV on average, and was usually too wide."}, "notes": ["Whether the gap is direct is judged in the zone of the magnetic cell, which is twice as large as the crystal's primitive cell and folds its bands.", "That is with the moments along c, and is only an estimate, since a magnet's band edges may be other states in the two methods.", "The remaining notes are on the crystal's structure and ground state.", "r²SCAN+U can choose the wrong magnetic order, or give one to a crystal that really has none."], "values": {"band_gap_eV": 1.81, "gap_type": "direct", "least_direct_gap_eV": 1.81, "band_gap_with_spin_orbit_eV": 1.76, "sizes_of_the_largest_moments_within_atomic_spheres_μB": {"Ni": 1.68}}, "structure": {"cell": {"a": 5.45, "b": 5.76, "c": 9.446, "beta": 124.27}, "sites": [["Bi", "4e", 0.2419, 0.0644, 0.7338], ["Ni", "2a", 0, 0, 0], ["Pd", "2d", 0.5, 0, 0.5], ["O", "4e", 0.1563, 0.0383, 0.2542], ["O", "4e", 0.2092, 0.6818, 0.0266], ["O", "4e", 0.3554, 0.2175, 0.0616]], "relaxed_in": "r²SCAN+U (U = 2.4 eV on Ni)", "starting_structure": "a calculated one from the Alexandria database"}, "ground_state": {"method": "r²SCAN+U", "program": "dft", "energy_above_hull_meV_per_atom": 25, "band_gap_eV": 0.98, "band_gap_with_spin_orbit_eV": 0.94, "magnetic_order": "antiferromagnetic"}, "notes_on_the_results": {"notes": ["The gap with spin–orbit coupling is HSE06's, less the 0.05 eV that the coupling takes from the gap in r²SCAN+U on this structure."]}, "run_times": {"this_property": ["HSE06 single point with band energies (40 atoms, 18 k-points, bands at 10 k-points, spin-polarised): 2.6 min on 32 vCPUs (AMD EPYC)."]}}